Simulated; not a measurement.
{"formula": "NaInO2", "space_group": "R-3m", "property": "the gap and the moments in a hybrid functional", "method": {"name": "a hybrid functional, starting from the crystal as relaxed in r²SCAN", "program": "dft", "settings": {"hybrid": "r2SCAN0"}, "run_in": "r²SCAN0", "as_run": ["The DFT code calculated the crystal as relaxed in r²SCAN, with no atom moved, in r²SCAN0, which has 25% exact exchange at every range, with the rest of exchange and correlation from r²SCAN."], "in_general": "Bands and any moments are made self-consistent in the hybrid from the ground state's magnetic order, with atoms held and without spin–orbit coupling. The less a crystal screens, the more exact exchange it needs. In our tests against 125 nonmagnetic solids' measured gaps, HSE06 was mostly nearer where PBE0 gave under 5 eV, which averaged 0.5 too wide. PBE0 was nearer above. Beyond 6.5 eV both fell short. The DFT code gives the levels and the moments, and our own scripts find the band edges among them."}, "notes": ["The DFT code calculated the crystal as relaxed in r²SCAN, with no atom moved, in r²SCAN0, which has 25% exact exchange at every range, with the rest of exchange and correlation from r²SCAN."], "values": {"band_gap_by_r²SCAN0_in_eV": 4.69}, "structure": {"cell": {"a": 3.241, "c": 16.317}, "sites": [["Na", "3a", 0, 0, 0], ["In", "3b", 0, 0, 0.5], ["O", "6c", 0, 0, 0.2381]], "relaxed_in": "r²SCAN", "starting_structure": "a calculated one from the Materials Project"}, "notes_on_the_results": {"notes": ["Band gap (r²SCAN0): 4.69 eV, indirect, from the zone-boundary point k = (0, 0, 1.5) to Γ. The least direct gap is 4.78 eV, at Γ. r²SCAN's own gap is 2.69 eV, and its least direct gap is 2.77 eV. Here k is in the reciprocal axes of the conventional cell."]}, "run_times": {"this_calculation": ["r²SCAN0 single point with band energies (4 atoms, 196 k-points, bands at 3 k-points): 16 s on 16 vCPUs (Intel Xeon)."]}}